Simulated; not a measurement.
{"material": "amorphous B₀.₆Sm₀.₄O₁.₅ on monolayer WSe₂", "family": "amorphous insulators on monolayer channels", "design": {"channel": "WSe2", "host": "B", "guest": "Sm", "share": 0.4, "nitrogen": 0}, "what": "one cell of amorphous B₀.₆Sm₀.₄O₁.₅", "formula": "Sm18B28O69", "method": "Quenched from the melt with the learned potential PET-MAD, which also gave the vibrations, and relaxed with its cell in r²SCAN (our DFT code). The gap with vibrations is from one snapshot, so its difference from the gap at rest is noisy. A gap is at Γ. It passes over one filled level for every 20 anions, and up to as many empty ones that are spread over fewer than ten atoms. The optical permittivity is from r²SCAN in VASP.", "check_against_measurements": {"summary": "This method failed its check, against 20 barriers for holes by photoemission on MoS₂ and WS₂ of one or more layers. A change of insulator was 1.31 eV off (root mean square), where 0.5 was allowed and predicting no change gives 1.28. The values were 1.0 eV off, and the worst, one each of TiO₂ and ZnO, 2.5 eV. Three changes of channel on silica were 0.95 eV off, against 0.57. Six conduction edges by internal photoemission were from 0.4 eV too low to 1.4 eV too high. These figures are from before hydrogen was tethered to the anions in the melt. The channel's gap, which the barrier for electrons subtracts, is unchecked, as are the density, the permittivity and the bonds.", "properties": {}}, "known_limit": "Where our DFT code holds a lanthanide's 4f shell in the core, it uses pslibrary's PAW files with an added f projector. That projector was set by agreement with VASP, so a repeat in VASP isn't wholly independent.", "caveats": ["The learned potential treated Sm as Y. DFT has Sm with its 4f shell in the core, so the edges leave out any 4f levels.", "By our own rule, a cell is partly crystallised if its cations' strongest Bragg peak is over half a perfect crystal's. Glassy ones have 0.15 to 0.4 of it, and some lie between.", "The hybrid's gaps of these glasses can miss those of real films by about 2 eV either way. Silica's is 9.9 eV against a measured 8.9 (Afanas'ev and Stesmans, 2000)."], "quench_ps": 14.1, "partly_crystallised": false, "density_g_cm3": 4.421, "optical_permittivity_zz": 2.903, "gap_ev": {"r2scan": 4.755, "hse06": 5.846, "dielectric_dependent_pbe0": 7.489, "dielectric_dependent_pbe0_with_vibrations": 6.965}, "cations": {"B": {"anions_around": 3.071, "median_bond_angstrom": 1.384}, "Sm": {"anions_around": 7.278, "median_bond_angstrom": 2.394}}, "largest_force_left_ev_angstrom": 0.039, "structure_from_learned_potential": {"lattice_angstrom": [[11.508, 0.0, 0.0], [0.0, 11.508, 0.0], [0.0, 0.0, 11.508]], "sites_fractional": [["Sm", 0.1904, 0.5341, 0.7208], ["B", 0.7981, 0.9146, 0.8754], ["B", 0.6762, 0.3655, 0.8336], ["B", 0.2124, 0.4618, 0.4222], ["B", 0.3914, 0.8765, 0.4999], ["O", 0.2038, 0.5025, 0.5319], ["O", 0.222, 0.6209, 0.8979], ["O", 0.5386, 0.8331, 0.8201], ["B", 0.0912, 0.3168, 0.8027], ["Sm", 0.3934, 0.6261, 0.9763], ["O", 0.3834, 0.9782, 0.8042], ["O", 0.0681, 0.9618, 0.0647], ["B", 0.9216, 0.2395, 0.157], ["O", 0.0988, 0.9424, 0.8129], ["O", 0.2306, 0.246, 0.0544], ["O", 0.5988, 0.3371, 0.0682], ["O", 0.4204, 0.4262, 0.9947], ["O", 0.4026, 0.3345, 0.4896], ["O", 0.588, 0.7293, 0.6586], ["B", 0.8804, 0.3416, 0.8715], ["O", 0.7552, 0.0937, 0.5732], ["Sm", 0.622, 0.9324, 0.661], ["B", 0.634, 0.5969, 0.1551], ["B", 0.4366, 0.3525, 0.3775], ["O", 0.492, 0.9622, 0.9813], ["O", 0.6429, 0.2705, 0.5787], ["Sm", 0.0644, 0.0279, 0.4326], ["O", 0.552, 0.5406, 0.0864], ["O", 0.5717, 0.3187, 0.8246], ["B", 0.4094, 0.0455, 0.0042], ["O", 0.3411, 0.6613, 0.174], ["Sm", 0.2248, 0.3486, 0.2114], ["B", 0.5256, 0.4268, 0.0465], ["O", 0.3233, 0.7836, 0.5422], ["O", 0.1496, 0.7157, 0.1063], ["O", 0.7592, 0.0056, 0.9416], ["O", 0.7432, 0.9032, 0.5061], ["Sm", 0.6261, 0.1478, 0.9502], ["O", 0.3587, 0.8102, 0.9264], ["Sm", 0.3264, 0.2954, 0.8881], ["O", 0.3772, 0.8951, 0.3799], ["B", 0.087, 0.9628, 0.1826], ["O", 0.9727, 0.2725, 0.8608], ["B", 0.5488, 0.6728, 0.5574], ["B", 0.2139, 0.7969, 0.5916], ["O", 0.019, 0.3025, 0.1387], ["O", 0.7473, 0.9737, 0.2508], ["O", 0.4069, 0.2831, 0.2841], ["O", 0.2858, 0.5053, 0.3402], ["B", 0.2916, 0.0173, 0.1664], ["B", 0.8944, 0.7119, 0.9209], ["O", 0.3328, 0.4042, 0.7215], ["O", 0.8532, 0.8305, 0.946], ["O", 0.004, 0.9382, 0.2598], ["O", 0.1492, 0.8963, 0.5687], ["O", 0.9043, 0.1407, 0.0929], ["B", 0.4427, 0.8886, 0.8859], ["Sm", 0.1681, 0.818, 0.942], ["O", 0.5641, 0.0777, 0.7759], ["O", 0.378, 0.1666, 0.7273], ["O", 0.4938, 0.6262, 0.8162], ["O", 0.9264, 0.6731, 0.6046], ["O", 0.7024, 0.4778, 0.7993], ["O", 0.7481, 0.576, 0.1296], ["O", 0.1601, 0.2049, 0.8117], ["Sm", 0.6118, 0.2854, 0.2482], ["O", 0.6163, 0.111, 0.1669], ["O", 0.7988, 0.902, 0.7589], ["B", 0.8429, 0.2098, 0.346], ["B", 0.8149, 0.9917, 0.5379], ["B", 0.4416, 0.9626, 0.308], ["O", 0.9373, 0.1583, 0.3826], ["O", 0.1679, 0.7234, 0.6703], ["O", 0.8928, 0.4622, 0.8769], ["O", 0.0062, 0.7106, 0.8663], ["O", 0.8153, 0.7662, 0.1831], ["O", 0.297, 0.0134, 0.0477], ["B", 0.8257, 0.6678, 0.1224], ["Sm", 0.0802, 0.1633, 0.9952], ["B", 0.4461, 0.0789, 0.7673], ["Sm", 0.8683, 0.9456, 0.1083], ["O", 0.91, 0.6541, 0.0378], ["O", 0.7683, 0.2962, 0.8773], ["O", 0.8316, 0.2682, 0.2389], ["Sm", 0.7034, 0.7997, 0.3447], ["O", 0.9297, 0.9738, 0.5556], ["O", 0.5271, 0.4316, 0.3495], ["O", 0.3937, 0.029, 0.2235], ["O", 0.5029, 0.5661, 0.5547], ["O", 0.5952, 0.6696, 0.2372], ["O", 0.4353, 0.1559, 0.9782], ["O", 0.1411, 0.4027, 0.8817], ["B", 0.5364, 0.7214, 0.7706], ["B", 0.8681, 0.6627, 0.513], ["B", 0.6413, 0.0202, 0.2364], ["Sm", 0.2173, 0.0424, 0.7064], ["O", 0.8099, 0.6545, 0.421], ["O", 0.456, 0.9447, 0.5668], ["O", 0.7337, 0.2149, 0.4032], ["O", 0.1905, 0.0085, 0.2288], ["O", 0.1929, 0.5195, 0.1329], ["O", 0.1733, 0.1264, 0.5446], ["O", 0.5553, 0.7355, 0.4565], ["B", 0.2275, 0.6361, 0.1485], ["B", 0.7091, 0.1956, 0.5248], ["O", 0.561, 0.9595, 0.3096], ["O", 0.0815, 0.3643, 0.6915], ["B", 0.7993, 0.5346, 0.8436], ["Sm", 0.4421, 0.6108, 0.3483], ["Sm", 0.2243, 0.3013, 0.5753], ["Sm", 0.9915, 0.8351, 0.6963], ["Sm", 0.0711, 0.5477, 0.9894], ["Sm", 0.5074, 0.3947, 0.6423], ["O", 0.8034, 0.6491, 0.856], ["O", 0.161, 0.3549, 0.3956]]}, "structure_after_r2scan": {"lattice_angstrom": [[11.885, 0.22, 0.084], [0.22, 11.327, -0.271], [0.084, -0.271, 11.487]], "sites_fractional": [["Sm", 0.1558, 0.5357, 0.7254], ["B", 0.7907, 0.908, 0.8681], ["B", 0.6777, 0.3599, 0.8325], ["B", 0.226, 0.4611, 0.4243], ["B", 0.374, 0.8681, 0.494], ["O", 0.1999, 0.5, 0.5341], ["O", 0.218, 0.5972, 0.9143], ["O", 0.5301, 0.8218, 0.8282], ["B", 0.0837, 0.3005, 0.7846], ["Sm", 0.3864, 0.6205, 0.9805], ["O", 0.383, 0.9765, 0.8152], ["O", 0.0704, 0.9562, 0.0666], ["B", 0.9062, 0.2603, 0.1349], ["O", 0.0895, 0.952, 0.8203], ["O", 0.2022, 0.2567, 0.0547], ["O", 0.6002, 0.3368, 0.0756], ["O", 0.41, 0.4112, 0.0334], ["O", 0.4222, 0.3529, 0.5032], ["O", 0.6067, 0.7104, 0.675], ["B", 0.8777, 0.327, 0.8502], ["O", 0.776, 0.1335, 0.5835], ["Sm", 0.6085, 0.917, 0.6502], ["B", 0.6283, 0.6039, 0.1499], ["B", 0.4567, 0.3669, 0.3923], ["O", 0.4802, 0.9571, 0.9923], ["O", 0.6584, 0.3112, 0.5884], ["Sm", 0.0612, 0.025, 0.432], ["O", 0.5426, 0.5415, 0.0953], ["O", 0.573, 0.3229, 0.8381], ["B", 0.4007, 0.0471, 0.0163], ["O", 0.3266, 0.6684, 0.1772], ["Sm", 0.2794, 0.3519, 0.2057], ["B", 0.5198, 0.4224, 0.0642], ["O", 0.3049, 0.773, 0.5144], ["O", 0.1376, 0.7192, 0.1146], ["O", 0.7475, 0.9923, 0.9461], ["O", 0.7385, 0.9418, 0.5068], ["Sm", 0.6162, 0.1486, 0.9567], ["O", 0.3501, 0.8076, 0.9269], ["Sm", 0.3111, 0.2991, 0.888], ["O", 0.3986, 0.871, 0.3735], ["B", 0.0881, 0.9453, 0.1837], ["O", 0.9675, 0.2534, 0.8304], ["B", 0.5597, 0.6797, 0.5659], ["B", 0.2087, 0.7873, 0.5897], ["O", 0.9654, 0.3424, 0.0841], ["O", 0.746, 0.9831, 0.2534], ["O", 0.4389, 0.2825, 0.3029], ["O", 0.2984, 0.5144, 0.3517], ["B", 0.2873, 0.0042, 0.1781], ["B", 0.9, 0.6978, 0.8996], ["O", 0.3255, 0.4139, 0.731], ["O", 0.8705, 0.8287, 0.919], ["O", 0.0034, 0.9256, 0.2576], ["O", 0.1311, 0.8759, 0.5635], ["O", 0.9046, 0.1464, 0.088], ["B", 0.4346, 0.884, 0.8932], ["Sm", 0.1586, 0.8001, 0.9355], ["O", 0.5555, 0.0705, 0.7768], ["O", 0.3749, 0.1612, 0.7307], ["O", 0.496, 0.6096, 0.8128], ["O", 0.9714, 0.66, 0.5923], ["O", 0.7001, 0.4728, 0.7967], ["O", 0.7336, 0.584, 0.1003], ["O", 0.1606, 0.1936, 0.798], ["Sm", 0.6315, 0.2985, 0.2618], ["O", 0.6123, 0.1142, 0.1697], ["O", 0.781, 0.901, 0.7511], ["B", 0.8572, 0.2295, 0.3462], ["B", 0.8151, 0.0209, 0.5481], ["B", 0.4472, 0.9539, 0.3072], ["O", 0.9491, 0.1718, 0.3745], ["O", 0.1946, 0.7362, 0.6917], ["O", 0.8895, 0.4489, 0.8531], ["O", 0.0101, 0.6845, 0.8479], ["O", 0.8089, 0.7665, 0.1689], ["O", 0.2928, 0.0197, 0.0618], ["B", 0.8148, 0.6686, 0.0997], ["Sm", 0.0732, 0.1484, 0.9759], ["B", 0.4411, 0.0744, 0.7743], ["Sm", 0.871, 0.9463, 0.1034], ["O", 0.9024, 0.6483, 0.0193], ["O", 0.7689, 0.2863, 0.8657], ["O", 0.8392, 0.2844, 0.2389], ["Sm", 0.7175, 0.8063, 0.3476], ["O", 0.9243, 0.9834, 0.5634], ["O", 0.5317, 0.4518, 0.3559], ["O", 0.3847, 0.0223, 0.2378], ["O", 0.4912, 0.5911, 0.5516], ["O", 0.5993, 0.6776, 0.2407], ["O", 0.4234, 0.1578, 0.9896], ["O", 0.1216, 0.3899, 0.8705], ["B", 0.5406, 0.7079, 0.7791], ["B", 0.9083, 0.6586, 0.5052], ["B", 0.6397, 0.024, 0.2367], ["Sm", 0.2264, 0.0204, 0.6981], ["O", 0.8426, 0.6669, 0.4211], ["O", 0.4143, 0.9393, 0.5765], ["O", 0.7568, 0.2473, 0.4139], ["O", 0.1902, 0.9793, 0.2359], ["O", 0.186, 0.522, 0.155], ["O", 0.1934, 0.1076, 0.5333], ["O", 0.5808, 0.7574, 0.4818], ["B", 0.2156, 0.6409, 0.1567], ["B", 0.7281, 0.2328, 0.5358], ["O", 0.5619, 0.96, 0.3047], ["O", 0.0829, 0.3464, 0.6745], ["B", 0.7995, 0.5251, 0.8275], ["Sm", 0.4335, 0.6395, 0.3549], ["Sm", 0.2464, 0.291, 0.5723], ["Sm", 0.9796, 0.8443, 0.7023], ["Sm", 0.0567, 0.5107, 0.0158], ["Sm", 0.5076, 0.4297, 0.6661], ["O", 0.8093, 0.6426, 0.8341], ["O", 0.195, 0.3477, 0.3859]]}, "run_times": ["r²SCAN and HSE06 on the channel in our DFT code, 2 runs (3 to 12 atoms): 24 to 45 s each on 16 vCPUs (AMD EPYC, Intel Xeon).", "melt, quench and vibrations of the glass with PET-MAD, 6 runs (115 atoms): 2,542 to 2,805 s each on 4 vCPUs (AMD EPYC).", "r²SCAN relaxation of the glass in our DFT code, 6 runs (115 atoms): 253 to 701 s each on 16 vCPUs (AMD EPYC, Intel Xeon).", "levels of the glass in our DFT code, once with HSE06 and twice with dielectric-dependent PBE0, 6 runs (115 atoms): 222 to 507 s each on 16 vCPUs (AMD EPYC, Intel Xeon).", "melt and quench of the film with PET-MAD, 16 runs (147 atoms): 1,626 to 2,981 s each on 4 vCPUs (AMD EPYC).", "relaxation of the sheet on the film with PET-MAD and D3, 16 runs (183 atoms): 457 to 768 s each on 4 vCPUs (AMD EPYC).", "r²SCAN+rVV10 relaxation of the stack in our DFT code, 16 runs (183 atoms): 88 to 187 s each on 16 vCPUs (AMD EPYC, Intel Xeon)."]}